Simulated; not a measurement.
{"formula": "C16H14N4O6", "space_group": "C2/c", "property": "spin–orbit splittings at the band edges", "method": {"name": "r²SCAN with spin–orbit coupling", "program": "dft", "known_error": "In our tests on 11 semiconductors with no atom heavier than tellurium, r²SCAN's split-off energies were typically 5% under the measured ones (in Carrier and Wei, arXiv:cond-mat/0403409), while its gaps are usually too narrow, and its spin splittings have had only one test against measurement (Sakano et al., arXiv:1205.3005)."}, "notes": ["The bands, and so the gap, were made self-consistent with spin–orbit coupling, with no atom moved.", "The crystal has an inversion, which with time reversal keeps every level twofold, so no band's spins are split.", "Coordinates of k are in the reciprocal axes of the conventional cell."], "caution": "The crystal's structure or ground state is in some doubt; see the notes after the results.", "values": {"r²SCAN_gap_without_the_coupling_eV": 1.29, "r²SCAN_gap_with_the_coupling_eV": 1.29, "valence_top_at": "near k = (0.33, 0.5, 0)", "conduction_bottom_at": "Γ", "valence_spin_splitting_meV": 0, "valence_spin_splitting_coefficient_α_eV_Å": 0, "conduction_spin_splitting_meV": 0, "conduction_spin_splitting_coefficient_α_eV_Å": 0}, "structure": {"cell": {"a": 11.36, "b": 10.538, "c": 12.315, "beta": 104.85}, "sites": [["C", "8f", 0.0206, 0.2244, 0.199], ["C", "8f", 0.0212, 0.3638, 0.1976], ["C", "8f", 0.117, 0.3147, 0.9174], ["C", "8f", 0.1223, 0.093, 0.9002], ["C", "8f", 0.1481, 0.3306, 0.8169], ["C", "8f", 0.1516, 0.1032, 0.7986], ["C", "8f", 0.1644, 0.2233, 0.7557], ["C", "8f", 0.1952, 0.2301, 0.6441], ["H", "8f", 0.0803, 0.1835, 0.0355], ["H", "8f", 0.0994, 0.3923, 0.9687], ["H", "8f", 0.1097, 0.0032, 0.9384], ["H", "8f", 0.1344, 0.4151, 0.6171], ["H", "8f", 0.158, 0.4262, 0.7886], ["H", "8f", 0.1606, 0.0192, 0.7509], ["H", "8f", 0.2011, 0.3492, 0.5159], ["O", "8f", 0.0464, 0.1396, 0.1366], ["O", "8f", 0.0469, 0.4441, 0.1336], ["O", "8f", 0.2338, 0.1337, 0.6068], ["N", "8f", 0.1053, 0.1978, 0.956], ["N", "8f", 0.1785, 0.3414, 0.5911]], "relaxed_in": "r²SCAN+rVV10", "starting_structure": "a measured one from the Crystallography Open Database"}, "ground_state": {"method": "r²SCAN+rVV10", "program": "dft", "energy_above_hull_meV_per_atom": 230, "magnetic_order": "none"}, "notes_on_the_results": {"notes": ["Without the coupling, neither edge is a threefold level that lies clear of the other bands, so no split-off energy is given.", "The remaining notes are on the crystal's structure and ground state.", "Its volume ends 6% smaller than in the measured structure from which it began. The calculation leaves out thermal and zero-point expansion.", "In our tests on crystals of molecules, so narrow a gap in r²SCAN+rVV10 was typically 25 to 40% narrower than HSE06's, which may itself be too narrow."]}, "run_times": {"this_property": ["r²SCAN single point, 2 runs (80 atoms): 10 s (16 k-points) and 25 s (60 k-points) on 16 vCPUs (Intel Xeon).", "r²SCAN single point with band energies, 2 runs (80 atoms, 16 k-points): 18 s (bands at 28 k-points) and 22 s (bands at 52 k-points) on 16 vCPUs (Intel Xeon).", "r²SCAN+SOC single point with band energies (80 atoms, 16 k-points, with a search for the band edges over many further k-points): 64 s on 16 vCPUs (Intel Xeon).", "Together these used 37 vCPU-minutes."]}}